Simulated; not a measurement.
{"material": "amorphous SiO₂/largely crystalline HfO₂ with an oxide layer of 75% Sm and 25% Ta", "family": "dipole layers between amorphous silica and largely crystalline hafnia", "design": {"dopant": "Sm", "codopant": "Ta", "share": 25}, "added_cations_1e14_per_cm2": {"Sm": 5.44, "Ta": 1.81}, "method": "Learned potentials made this structure. NEP89 quenched the two films, and PET-MAD relaxed them, and then, with every mass set to 25 u, melted the middle of the stack at 5000 K, held it at 3200 K for 4.5 ps, cooled it to 1400 K in 9 ps and then to 100 K, and relaxed it. r²SCAN in our DFT code at 500 eV (PAW, Γ point, dipole correction) then relaxed it for up to 12 steps, towards 0.12 eV/Å. Atoms tagged 0 stayed where the potentials put them, and those tagged 2 moved as one body. The undoped stacks' and crystalline oxides' values were calculated beforehand in our DFT code, with the same PAW files. A threshold shift is the vacuum step of a blank, which is the same stack with a layer of HfO₂, less this stack's. The learned potential is poor for open 4f shells, so it melted Y in place of Sm, and only the DFT relaxation tells the two apart. There Sm is trivalent, with its 4f electrons held in the core, so their levels are left out of the gap.", "check_against_measurements": "This method missed its check: for six elements, differences between mean shifts were 0.32 V off, where 0.25 was allowed and predicting no change gives 0.44. That supports a large change's direction, and not its size. The other quantities are unchecked. No measured shift was compared for Sm.", "limits": "There is no silicon channel, gate metal or fixed charge, and the layer was put at the interface by hand. The potentials have no explicit long-range electrostatics. PET-MAD's energies favour large dipoles more than r²SCAN's do, so it probably exaggerates differences between layers. The slab's free faces can set its gap. The melt's height is fixed by an assumed volume for each oxide, which the added thickness mostly repeats.", "note": "This is one small glass. Its step scatters from glass to glass by 0.6 to 1.2 V, depending on the layer, so only the mean of many is a prediction. A state's shares are as our DFT code divides it among the atoms, and another division would give other shares.", "caution": "Some of these results are doubtful; see the notes after them.", "zero_of_the_shifts": "The blank only adds HfO₂ to HfO₂, which should shift nothing, yet its vacuum step lies 0.26 ± 0.05 V from that of the stack with no layer, for an unknown cause. So the zero of these shifts is unsure by about that much, and those from the blank were mostly more negative than the measured ones.", "threshold_shift_of_all_cells_V": {"mean": -0.351, "standard_error": 0.07, "cells": 128, "mean_from_the_stack_with_no_layer": -0.087}, "r2SCAN": {"vacuum_step_hafnia_less_silica_eV": -1.227, "slab_gap_eV": 4.04, "highest_filled_state_shares": {"Si": 0.0, "O": 0.95, "Hf": 0.03, "Sm": 0.01, "Ta": 0.0}, "lowest_empty_state_shares": {"Si": 0.0, "O": 0.42, "Hf": 0.57, "Sm": 0.01, "Ta": 0.01}, "threshold_shift_V": -0.568, "largest_force_left_eV_per_angstrom": 0.105, "dopants": {"Sm": {"effective_coordination_number": 5.06, "oxygen_bond_angstrom": 2.319, "share_of_its_oxygens_on_Si": 0.24, "share_of_its_oxygens_on_Hf": 0.68}, "Ta": {"effective_coordination_number": 5.13, "oxygen_bond_angstrom": 1.956, "share_of_its_oxygens_on_Si": 0.09, "share_of_its_oxygens_on_Hf": 0.82}}, "Si_O_Si_bridges": 44, "oxygens_on_one_Si": 8, "O_O_bonds": 0}, "structure_from_the_learned_potentials": {"cell_angstrom": [10.5, 10.5, 29.0], "elements": "Si O O Si O O Si O O O O O O O O O O O Si Si O Si O O O O Si Si O O Si O O Si Si O Si O Si Si O O O O Si Si O O O O O O O Si Si O O O Si Si Si O O Si O O O Si O O O Si O O O O Hf O O O O Hf O O O O Hf O O O O O O Hf O Hf O O Hf O O O O Hf Hf Hf Hf Hf O Hf Hf Hf Hf O Hf Hf Hf O Hf O O O O Hf O Hf O O O O O O O O O O Hf O O Hf O Hf O O Sm O O O O O Ta O O O O Sm Sm O Sm O O O O Ta Sm Sm", "tags": "0010011010001101100100001001101110110010011110000110110111001001011101011112112111121122221212222122122211212111212211221112211122121222112221121111111111111111111111", "positions_angstrom": [[9.808, 4.388, 6.032], [6.827, 3.411, 7.826], [9.826, 7.135, 11.92], [0.954, 9.727, 6.479], [6.502, 7.398, 5.483], [4.551, 6.811, 10.178], [2.951, 4.458, 9.156], [2.878, 5.903, 8.388], [8.488, 7.786, 9.814], [0.759, 0.532, 5.493], [5.803, 4.938, 6.035], [9.678, 7.114, 7.487], [6.134, 5.849, 12.579], [3.122, 1.906, 11.603], [9.866, 4.404, 7.646], [2.982, 8.397, 9.034], [10.375, 3.839, 15.407], [4.779, 7.23, 7.32], [6.358, 0.833, 6.467], [9.604, 1.568, 10.583], [8.28, 4.0, 5.637], [10.03, 7.358, 5.924], [0.396, 3.266, 5.539], [7.738, 0.859, 7.366], [6.254, 4.627, 10.157], [0.888, 8.255, 5.798], [6.811, 3.658, 6.229], [9.606, 8.402, 10.887], [2.374, 9.88, 11.17], [4.859, 0.7, 7.183], [10.489, 4.093, 9.104], [2.235, 7.298, 11.338], [8.229, 5.194, 14.785], [3.263, 0.778, 7.618], [5.864, 3.426, 9.14], [3.091, 4.757, 10.766], [3.914, 7.117, 8.663], [10.159, 9.804, 7.501], [6.788, 1.828, 11.521], [6.037, 6.415, 6.678], [4.265, 3.652, 8.644], [0.022, 5.108, 13.132], [6.238, 2.058, 9.984], [1.556, 3.687, 8.926], [3.51, 6.228, 11.334], [0.844, 1.93, 6.344], [7.196, 6.24, 7.837], [6.655, 10.052, 5.486], [10.175, 5.834, 5.357], [0.651, 1.288, 11.007], [10.496, 5.263, 10.262], [2.39, 1.992, 6.907], [0.445, 8.565, 9.951], [2.275, 0.941, 10.697], [7.415, 8.677, 5.88], [9.429, 9.622, 11.891], [9.582, 2.966, 9.79], [2.913, 0.961, 9.195], [9.21, 0.554, 8.013], [8.287, 7.394, 8.255], [9.824, 5.161, 14.684], [6.299, 2.237, 5.622], [8.869, 8.301, 5.236], [2.004, 8.561, 10.317], [10.222, 1.77, 7.544], [8.366, 4.8, 11.694], [6.156, 0.544, 12.226], [6.752, 4.696, 11.718], [7.6, 8.695, 7.523], [9.05, 0.423, 9.586], [2.43, 9.941, 7.147], [9.777, 5.539, 11.7], [6.218, 2.656, 20.134], [5.644, 8.668, 14.666], [2.877, 4.36, 20.096], [6.39, 8.956, 23.753], [6.14, 10.478, 14.143], [7.502, 2.828, 16.167], [2.892, 8.959, 23.755], [4.537, 1.117, 14.53], [1.089, 9.4, 18.169], [6.066, 8.656, 16.875], [10.493, 6.492, 15.32], [4.636, 6.554, 21.75], [9.09, 7.985, 19.405], [1.434, 1.791, 14.15], [4.635, 2.556, 23.327], [9.888, 6.517, 23.712], [1.138, 9.278, 21.941], [2.888, 3.704, 23.764], [5.329, 4.597, 15.771], [6.386, 1.263, 23.697], [4.345, 2.981, 18.023], [2.889, 10.393, 22.221], [1.131, 1.308, 21.742], [6.39, 10.394, 22.224], [4.634, 1.303, 21.741], [6.175, 0.232, 16.353], [9.89, 10.398, 22.227], [9.89, 8.961, 23.759], [10.133, 1.17, 15.989], [4.639, 9.276, 21.936], [8.139, 1.307, 21.745], [4.64, 7.81, 23.331], [1.1, 0.859, 19.132], [8.092, 2.711, 19.772], [1.136, 2.556, 23.332], [8.151, 1.055, 16.425], [6.383, 3.704, 23.754], [1.068, 4.596, 19.166], [8.168, 6.158, 19.435], [3.556, 4.777, 16.76], [8.141, 7.81, 23.332], [6.472, 7.945, 18.846], [6.387, 5.144, 22.23], [2.887, 5.145, 22.237], [7.274, 4.801, 16.512], [4.009, 6.249, 18.191], [1.139, 7.812, 23.336], [9.886, 1.265, 23.702], [3.313, 8.202, 19.891], [9.771, 5.103, 20.104], [2.957, 1.081, 19.814], [9.888, 5.147, 22.238], [8.142, 6.556, 21.749], [2.573, 8.064, 18.147], [6.328, 5.565, 20.162], [1.918, 1.315, 17.273], [8.139, 4.03, 21.944], [8.142, 9.279, 21.939], [8.609, 6.217, 17.476], [2.889, 6.517, 23.708], [6.643, 10.207, 20.131], [2.884, 1.262, 23.692], [1.138, 4.031, 21.949], [6.392, 6.514, 23.702], [4.948, 7.029, 19.729], [0.184, 2.672, 19.234], [4.634, 4.027, 21.939], [8.137, 2.558, 23.331], [9.886, 3.707, 23.764], [4.231, 2.715, 19.978], [1.145, 6.565, 18.275], [1.134, 6.558, 21.754], [5.236, 6.467, 14.414], [6.373, 6.804, 16.319], [0.881, 8.973, 14.425], [3.029, 3.106, 15.566], [7.79, 4.171, 18.503], [9.837, 10.486, 20.075], [8.214, 9.705, 19.316], [4.141, 9.133, 17.253], [1.644, 4.056, 17.355], [8.179, 9.384, 17.351], [8.444, 1.758, 11.708], [10.277, 0.083, 13.718], [3.55, 2.653, 13.469], [3.075, 6.309, 15.538], [1.606, 7.083, 13.928], [3.566, 6.081, 12.936], [6.304, 3.198, 12.331], [8.104, 0.206, 14.523], [8.215, 1.167, 18.511], [1.101, 2.469, 15.899], [10.037, 7.765, 17.189], [4.121, 1.204, 16.722]]}, "structure_after_r2SCAN": {"cell_angstrom": [10.5, 10.5, 29.0], "elements": "Si O O Si O O Si O O O O O O O O O O O Si Si O Si O O O O Si Si O O Si O O Si Si O Si O Si Si O O O O Si Si O O O O O O O Si Si O O O Si Si Si O O Si O O O Si O O O Si O O O O Hf O O O O Hf O O O O Hf O O O O O O Hf O Hf O O Hf O O O O Hf Hf Hf Hf Hf O Hf Hf Hf Hf O Hf Hf Hf O Hf O O O O Hf O Hf O O O O O O O O O O Hf O O Hf O Hf O O Sm O O O O O Ta O O O O Sm Sm O Sm O O O O Ta Sm Sm", "tags": "0010011010001101100100001001101110110010011110000110110111001001011101011112112111121122221212222122122211212111212211221112211122121222112221121111111111111111111111", "positions_angstrom": [[9.808, 4.388, 6.032], [6.827, 3.411, 7.826], [9.865, 7.081, 11.917], [0.954, 9.727, 6.479], [6.502, 7.398, 5.483], [4.584, 6.742, 10.139], [2.943, 4.447, 9.117], [2.878, 5.903, 8.388], [8.531, 7.787, 9.808], [0.759, 0.532, 5.493], [5.803, 4.938, 6.035], [9.678, 7.114, 7.487], [6.314, 6.005, 12.364], [3.209, 1.909, 11.577], [9.866, 4.404, 7.646], [3.041, 8.414, 9.081], [10.447, 3.871, 15.384], [4.779, 7.23, 7.32], [6.358, 0.833, 6.467], [9.655, 1.571, 10.58], [8.28, 4.0, 5.637], [10.03, 7.358, 5.924], [0.396, 3.266, 5.539], [7.738, 0.859, 7.366], [6.272, 4.651, 10.083], [0.888, 8.255, 5.798], [6.811, 3.658, 6.229], [9.662, 8.356, 10.895], [2.394, 9.882, 11.227], [4.859, 0.7, 7.183], [10.531, 4.088, 9.072], [2.408, 7.312, 11.433], [8.364, 5.262, 14.622], [3.263, 0.778, 7.618], [5.858, 3.433, 9.117], [3.052, 4.722, 10.722], [3.914, 7.117, 8.663], [10.159, 9.804, 7.501], [6.837, 1.874, 11.469], [6.037, 6.415, 6.678], [4.265, 3.652, 8.644], [0.119, 4.974, 12.998], [6.246, 2.076, 9.952], [1.578, 3.653, 8.844], [3.597, 6.133, 11.316], [0.844, 1.93, 6.344], [7.196, 6.24, 7.837], [6.655, 10.052, 5.486], [10.175, 5.834, 5.357], [0.699, 1.287, 11.029], [10.587, 5.29, 10.182], [2.39, 1.992, 6.907], [0.531, 8.464, 9.983], [2.324, 0.946, 10.719], [7.415, 8.677, 5.88], [9.532, 9.595, 11.875], [9.659, 2.96, 9.783], [2.916, 0.928, 9.198], [9.21, 0.554, 8.013], [8.287, 7.394, 8.255], [9.957, 5.138, 14.538], [6.299, 2.237, 5.622], [8.869, 8.301, 5.236], [2.077, 8.544, 10.375], [10.222, 1.77, 7.544], [8.457, 4.756, 11.546], [6.224, 0.579, 12.144], [6.85, 4.755, 11.603], [7.6, 8.695, 7.523], [9.086, 0.428, 9.588], [2.43, 9.941, 7.147], [9.865, 5.495, 11.627], [6.542, 2.794, 19.997], [5.852, 8.807, 14.602], [3.176, 4.525, 19.966], [6.707, 9.082, 23.615], [6.329, 10.618, 14.082], [7.678, 2.945, 16.069], [3.208, 9.084, 23.617], [4.793, 1.333, 14.44], [1.416, 9.573, 18.124], [6.338, 8.778, 16.784], [10.684, 6.443, 15.141], [4.953, 6.679, 21.612], [9.39, 8.135, 19.252], [1.64, 1.926, 14.092], [4.952, 2.681, 23.189], [10.205, 6.643, 23.574], [1.455, 9.404, 21.804], [3.205, 3.83, 23.626], [5.553, 4.728, 15.719], [6.703, 1.388, 23.56], [4.607, 3.202, 17.925], [3.206, 10.519, 22.083], [1.447, 1.433, 21.604], [6.707, 10.519, 22.087], [4.951, 1.428, 21.603], [6.425, 0.338, 16.265], [10.206, 10.523, 22.09], [10.207, 9.086, 23.621], [10.345, 1.26, 15.918], [4.956, 9.402, 21.798], [8.456, 1.432, 21.607], [4.957, 7.935, 23.193], [1.377, 1.012, 19.069], [8.439, 2.845, 19.657], [1.453, 2.681, 23.194], [8.371, 1.196, 16.329], [6.7, 3.83, 23.616], [1.341, 4.762, 19.059], [8.476, 6.315, 19.276], [3.8, 4.888, 16.709], [8.458, 7.935, 23.194], [6.773, 8.088, 18.737], [6.703, 5.27, 22.092], [3.204, 5.27, 22.099], [7.524, 4.916, 16.436], [4.302, 6.379, 18.091], [1.456, 7.937, 23.198], [10.203, 1.391, 23.564], [3.629, 8.336, 19.812], [10.069, 5.263, 19.98], [3.282, 1.27, 19.643], [10.205, 5.273, 22.1], [8.458, 6.681, 21.611], [2.851, 8.207, 18.09], [6.642, 5.702, 20.023], [2.091, 1.479, 17.202], [8.456, 4.155, 21.806], [8.459, 9.404, 21.801], [8.904, 6.33, 17.323], [3.206, 6.642, 23.57], [6.923, 10.331, 19.998], [3.201, 1.388, 23.554], [1.454, 4.157, 21.812], [6.708, 6.64, 23.564], [5.255, 7.158, 19.609], [0.409, 2.819, 19.157], [4.951, 4.152, 21.801], [8.453, 2.684, 23.193], [10.203, 3.832, 23.626], [4.561, 2.886, 19.876], [1.451, 6.694, 18.15], [1.451, 6.684, 21.616], [5.507, 6.572, 14.32], [6.682, 6.933, 16.236], [0.933, 9.005, 14.731], [3.224, 3.263, 15.482], [8.104, 4.294, 18.389], [10.128, 10.622, 19.958], [8.501, 9.838, 19.19], [4.406, 9.233, 17.158], [1.852, 4.189, 17.248], [8.434, 9.527, 17.214], [8.481, 1.801, 11.674], [10.487, 0.195, 13.704], [3.822, 2.982, 13.316], [3.329, 6.466, 15.475], [1.831, 7.174, 13.921], [3.745, 5.8, 12.879], [6.358, 3.275, 12.264], [8.29, 0.389, 14.405], [8.497, 1.296, 18.402], [1.305, 2.606, 15.823], [10.341, 7.984, 16.908], [4.342, 1.317, 16.663]]}, "notes_on_the_results": {"known_limit": "Where our DFT code holds a lanthanide's 4f shell in the core, it uses pslibrary's PAW files with an added f projector. That projector was set by agreement with VASP, so a repeat in VASP isn't wholly independent. "}, "run_times": ["melt and quench of 2 cells with the learned potential PET-MAD, 64 runs (166 atoms): 3,091 to 5,809 s each on 4 vCPUs (AMD EPYC, Intel Xeon).", "r²SCAN relaxation in our DFT code, 128 runs (166 atoms): 147 to 1,119 s each on 16 vCPUs (AMD EPYC, Intel Xeon).", "HSE06 single point in our DFT code, 4 runs (166 atoms): 480 to 665 s each on 16 vCPUs (AMD EPYC)."]}